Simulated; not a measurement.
{"formula": "BiScS2", "space_group": "P1", "property": "a calculation that gave no result", "of": {"calculation": "an absorption spectrum with spin–orbit coupling", "settings": {"gap": "HSE06", "wavelength": 589, "thickness": 500}}, "method": {"name": "an absorption spectrum with spin–orbit coupling, for the crystal as relaxed in r²SCAN+rVV10", "program": "dft"}, "notes": ["The remaining notes are on the crystal's structure and ground state.", "The ground state's two gaps alone don't show whether spin–orbit coupling has inverted the bands.", "Without spin–orbit coupling, the gap in r²SCAN+rVV10 of a compound of Pb, Bi or Po can be far wider than the real one, as it is in PbTe and Bi₂Te₃.", "With spin–orbit coupling a gap in r²SCAN+rVV10 is usually too narrow, unless the bands are inverted, so it needn't be nearer the real one than the gap without."], "structure": {"cell": {"a": 3.888, "b": 6.368, "c": 8.165, "alpha": 93.1, "beta": 96.23, "gamma": 90.58}, "sites": [["Bi", "1a", 0, 0, 0], ["Bi", "1a", 0.4846, 0.6393, 0.0018], ["Sc", "1a", 0.1082, 0.4348, 0.4988], ["Sc", "1a", 0.6086, 0.9429, 0.505], ["S", "1a", 0.0673, 0.082, 0.3263], ["S", "1a", 0.1505, 0.7876, 0.6719], ["S", "1a", 0.5751, 0.594, 0.3259], ["S", "1a", 0.6464, 0.2917, 0.6642]], "relaxed_in": "r²SCAN+rVV10", "starting_structure": "a calculated one from the Alexandria database"}, "ground_state": {"method": "r²SCAN+rVV10", "program": "dft", "energy_above_hull_meV_per_atom": 54, "magnetic_order": "none"}, "notes_on_the_results": {"notes": ["With spin–orbit coupling r²SCAN's bands have no gap, against 0.39 eV without it, and a metal's spectrum with the coupling hasn't been set up here."]}, "run_times": {"this_calculation": ["r²SCAN single point, 2 runs (8 atoms): 9 s (48 k-points) and 22 s (192 k-points) on 4 vCPUs (AMD EPYC).", "r²SCAN single point with band energies (8 atoms, 108 k-points, bands at 336 k-points): 15 s on 16 vCPUs (AMD EPYC).", "r²SCAN single point with band energies, 2 runs (8 atoms, 108 k-points): 16 s (bands at 15 k-points) and 22 s (bands at 67 k-points) on 4 vCPUs (AMD EPYC).", "r²SCAN+SOC single point with band energies (8 atoms, 84 k-points, with a search for the band edges over many further k-points): 40 s on 16 vCPUs (AMD EPYC).", "Together these used 19 vCPU-minutes."]}}